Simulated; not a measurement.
{"formula": "WCr3B2", "space_group": "Fmm2", "property": "magnetocrystalline anisotropy and orbital moments", "method": {"name": "r²SCAN with spin–orbit coupling, in the projected form, by second variation, summed by tetrahedra, without the spins' canting", "program": "dft", "known_error": "On 20 ferromagnetic metals in our tests, given their measured structures and orders, it had the measured easy direction for 16 and the anisotropy constant within a factor of two for 10, but another order can reverse its sign. r²SCAN has no unique form for spins that can tilt. On 60 random magnets with small cells, in the DFT code but with smearing, older PAW data and coarser k-meshes, the spin–orbit part in its multicollinear form, which we trust less, differed from the projected form's by a median of 21%, and had the other sign for 6."}, "notes": ["With so heavy an element, second variation can be a third off a self-consistent result.", "The anisotropy is for 0 K, and includes the dipolar energy. We haven't tested the orbital moments against measurements.", "The remaining notes are on the crystal's structure and ground state.", "r²SCAN puts the magnetic metals Cr, Fe and Co too low in energy beside many of their compounds, so one that has been made can seem unstable, most of all where that element is among its competing phases.", "r²SCAN can give a metal moments that are too large, or that the real one lacks, and can choose the wrong order."], "values": {"anisotropy_constant_MJ_per_m3": 0.49, "anisotropy_energy_meV_per_magnetic_atom": 0.093, "easy_axis": "b", "hard_axis": "c", "direction_is_clear_of_the_k_point_error": true, "orbital_moments_μB": {"spins along b": {"Cr2": -0.009}, "spins along a": {"Cr2": -0.002}}}, "structure": {"cell": {"a": 4.396, "b": 7.476, "c": 7.443}, "sites": [["W", "4a", 0, 0, 0], ["Cr", "4a", 0, 0, 0.3335], ["Cr", "8c", 0, 0.1702, 0.6614], ["B", "8b", 0.25, 0.25, 0.4088]], "relaxed_in": "r²SCAN", "starting_structure": "a calculated one from the Open Quantum Materials Database"}, "ground_state": {"method": "r²SCAN", "program": "dft", "energy_above_hull_meV_per_atom": 106, "magnetic_order": "antiferromagnetic"}, "notes_on_the_results": {"notes": ["In the calculated order, spins are opposed in all of the Cr2–Cr2 pairs at 2.50 Å and in all at 2.54 Å. An element's sites are numbered as they come in the structure. The real crystal's pattern can be another.", "Spin–orbit coupling is added to the collinear state by second variation. In r²SCAN the spin moments within atomic spheres are Cr2 ±1.10 μB.", "The easiest direction is b. Spins along a cost 0.093 meV per magnetic atom more, and along c, the hardest, 0.290. The barrier between the first two is K = 0.49 MJ/m³, to within about 0.21 from the k-points and how they are summed.", "In meV per magnetic atom, the energy along a less that along b is made of +0.113 from spin–orbit coupling in second variation with smearing, −0.020 from removing the smearing and +0.000 from the dipolar fields between the atoms (without a sample's shape). Half the change in each element's spin–orbit energy is W +0.012, Cr +0.066, B +0.000. That splits what two elements cause together equally between them, and would add up to the first part if second order were exact.", "Orbital moments are means over a site's atoms, projected on orthogonalised (Löwdin) atomic orbitals, in second variation, and positive where parallel to the atom's spin.", "The dipolar part is summed over the spin density of the run without spin–orbit coupling. It leaves out each atom's field on itself, taking an atom to be all the points that lie nearest to it.", "In its projected form, r²SCAN sees the spin density only along the direction that is being tested, so a tilt of the spins away from that direction has no exchange field. Symmetry lets the spins cant when they lie along some of these directions. The projected form leaves out the energy of that canting, which can exceed the whole anisotropy, and reverse its sign.", "The finest k-mesh has 19,683 points. The directions' energies are summed on it by tetrahedra, which have no smearing but converge more slowly with the k-mesh. The density, the spin and orbital moments and the elements' shares have a Gaussian smearing of 0.1 eV. The PAW data and the cutoff, of 528 eV, are the defaults of the DFT code."]}, "run_times": {"this_property": ["r²SCAN single point (6 atoms, 9×9×9 k-mesh, spin-polarised): 54 s on 4 vCPUs (Intel Xeon).", "NumPy and SciPy, dipolar sum over the spin density: 3 s on 4 vCPUs (Intel Xeon).", "r²SCAN single point with force-theorem magnetic anisotropy, continued from the converged state, 2 runs (6 atoms, 9×9×9 k-mesh, spin-polarised): 6.2 min (18×18×18 k-mesh for the non-self-consistent bands) and 16 min (27×27×27 k-mesh for the non-self-consistent bands) on 4 vCPUs (Intel Xeon).", "Together these used 91 vCPU-minutes."]}}